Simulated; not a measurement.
{"formula": "Ba4Sn2Bi5", "space_group": "P2/m", "property": "electric field gradients and quadrupole couplings", "method": {"name": "r²SCAN+rVV10", "program": "dft", "known_error": "In our tests on 74 crystals, 83 quadrupole couplings of various elements lay typically 10% from the measured ones, and within 25% four times in five, though small ones can be far off."}, "notes": ["The gradients are for atoms at rest. Vzz is the tensor's principal value of largest size. A coupling is the size of eQVzz/h, for the isotope's tabulated quadrupole moment Q (Stone, IAEA, INDC(NDS)-0833, 2021, and for Bi arXiv:2503.19488). A site's number counts its element's sites in the structure's order. The gradients are calculated with harder PAW data than usual, which can change the gradients at elements other than Bi by about a tenth.", "Spin–orbit coupling is left out, which can move the gradients at and beside Sn and Bi. In our tests it moved some heavy elements' by next to nothing, and Bi's in Bi₂Se₃ by over half."], "caution": "Some of these results are doubtful; see the notes after them.", "structure": {"cell": {"a": 8.309, "b": 5.115, "c": 9.743, "beta": 94.91}, "sites": [["Ba", "2m", 0.2551, 0, 0.5988], ["Ba", "2m", 0.2721, 0, 0.1211], ["Sn", "2n", 0.413, 0.5, 0.3677], ["Bi", "1b", 0, 0.5, 0], ["Bi", "2n", 0.0442, 0.5, 0.3361], ["Bi", "2n", 0.3585, 0.5, 0.8658]], "relaxed_in": "r²SCAN+rVV10", "starting_structure": "a calculated one from the Alexandria database"}, "values": {"sites": {"Ba1": {"Vzz_1e21_V_per_m2": 1.93, "asymmetry": 0.34, "isotope": "137Ba", "quadrupole_coupling_size_MHz": 11.0, "highest_NQR_line_MHz": 5.61}, "Ba2": {"Vzz_1e21_V_per_m2": 3.93, "asymmetry": 0.38, "isotope": "137Ba", "quadrupole_coupling_size_MHz": 22.4, "highest_NQR_line_MHz": 11.5}, "Sn": {"Vzz_1e21_V_per_m2": -17.4, "asymmetry": 0.44}, "Bi1": {"Vzz_1e21_V_per_m2": -94.0, "asymmetry": 0.9, "Vzz_axis": "along b", "isotope": "209Bi", "quadrupole_coupling_size_MHz": 959, "highest_NQR_line_MHz": 149}, "Bi2": {"Vzz_1e21_V_per_m2": -77.3, "asymmetry": 0.1, "Vzz_axis": "along b", "isotope": "209Bi", "quadrupole_coupling_size_MHz": 789, "highest_NQR_line_MHz": 131}, "Bi3": {"Vzz_1e21_V_per_m2": -92.9, "asymmetry": 0.54, "Vzz_axis": "along b", "isotope": "209Bi", "quadrupole_coupling_size_MHz": 948, "highest_NQR_line_MHz": 154}}}, "ground_state": {"method": "r²SCAN+rVV10", "program": "dft", "energy_above_hull_meV_per_atom": 38, "magnetic_order": "none"}, "notes_on_the_results": {"notes": ["At Bi2, a coarser mesh of k-points changes the gradient by 5%.", "By Löwdin's projections, Bi1's p orbital along the axis of Vzz holds 1.42 electrons, and the two across it 1.00 each on average; Bi2's p orbital along the axis of Vzz holds 1.38 electrons, and the two across it 1.00 each on average; Bi3's p orbital along the axis of Vzz holds 1.41 electrons, and the two across it 0.98 each on average. These counts move charge from anions to cations, so they compare only between sites with like neighbours, and to about 0.03 electron. In our tests such counts followed large changes of a gradient, but not always those of about 10%.", "At Ba1, Ba2 and Sn, a coarser mesh of k-points may change the gradient by up to a quarter, or by 0.04 × 10²¹ V/m² where it is small.", "Where the asymmetry is near 1, Vzz's sign and axis say little."]}, "run_times": {"this_property": ["r²SCAN+rVV10 single point with electric field gradients, 2 runs (11 atoms, 800 eV cutoff): 49 s (210 k-points) and 84 s (480 k-points) on 16 vCPUs (AMD EPYC).", "r²SCAN+rVV10 single point (11 atoms, 210 k-points): 22 s on 16 vCPUs (AMD EPYC).", "Together these used 41 vCPU-minutes."]}}